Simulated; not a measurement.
{"formula": "Ag3SbS3", "space_group": "R3c", "property": "effective masses", "method": {"name": "r²SCAN+rVV10 without spin–orbit coupling or phonons, as the bare bands' conductivity masses, averaged over each edge's carriers at 300 K", "program": "The DFT code and BoltzTraP2 26.3.1", "known_error": "In our tests against HSE06 with spin–orbit coupling, r²SCAN's mean masses were 8% off for the electrons of 12 semiconductors and 13% off for the holes of nine, which were mostly too light."}, "notes": ["A carrier's mass is the harmonic mean over directions.", "The distance to the next band is the least at one k-point, among the states within 0.1 eV of the edge.", "Spin–orbit coupling on its heavy atoms can change the masses markedly.", "Coordinates of k are in the reciprocal axes of the conventional cell.", "The remaining notes are on the crystal's structure and ground state.", "A real form can lie above another if it is made at high pressure or temperature. DFT can also misrank two forms, as r²SCAN puts rutile above anatase, and hcp Co above bcc.", "r²SCAN+rVV10 puts Cu's and Ag's filled d levels too high, so such a compound's gap is typically 0.6 to 1.1 eV too narrow, and can close."], "caution": "The crystal's structure or ground state is in some doubt; see the notes after the results.", "values": {"electron_mass_mₑ": 0.45, "electron_masses_by_direction_mₑ": {"in the ab plane": 0.47, "along c": 0.41}, "electron_density_of_states_mass_mₑ": 0.94, "effective_density_of_conduction_states_at_300_K_per_cm3": 2.3e+19, "conduction_bottom_at": "zone-boundary point k = (0.5, 0.5, 0)", "distance_to_the_next_conduction_band_eV": 0.45, "hole_mass_mₑ": 0.48, "hole_masses_by_direction_mₑ": {"in the ab plane": 0.39, "along c": 0.86}, "hole_density_of_states_mass_mₑ": 0.49, "effective_density_of_valence_states_at_300_K_per_cm3": 8.7e+18, "valence_top_at": "Γ", "distance_to_the_next_valence_band_eV": 1.21}, "structure": {"cell": {"a": 10.848, "c": 9.029}, "sites": [["Ag", "18b", 0.0858, 0.3784, 0], ["Sb", "6a", 0, 0, 0.5259], ["S", "18b", 0.1004, 0.2253, 0.6674]], "relaxed_in": "r²SCAN+rVV10", "starting_structure": "a calculated one from the Materials Project"}, "ground_state": {"method": "r²SCAN+rVV10", "program": "dft", "energy_above_hull_meV_per_atom": 15, "magnetic_order": "none"}, "notes_on_the_results": {"notes": ["The remaining notes are on the crystal's structure and ground state.", "The crystal's relaxation moved far from the starting structure.", "The crystal lies 15 meV per atom above another structure of this formula, a measured one (COD 9009268) in space group P2_1/c."]}, "run_times": {"this_property": ["r²SCAN+rVV10 single point with band energies, 6 runs (14 atoms, 100 k-points): from 11 s (bands at 29 k-points) to 48 s (bands at 320 k-points) on 16 vCPUs (AMD EPYC), summing to 3.0 min.", "BoltzTraP2, band interpolation and Boltzmann transport (14 atoms, 3 bands, 490 irreducible k-points): 8 s on 4 vCPUs (AMD EPYC).", "Together these used 49 vCPU-minutes."]}}